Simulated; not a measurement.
{"formula": "Sr3(PO4)2", "space_group": "R-3m", "property": "point defect", "of": {"defect": "interstitial O"}, "method": {"name": "HSE06 supercell at one k-point, with the atoms held where r²SCAN left them after a search in PBEsol, and corrected for its size", "program": "VASP 6.6.1, with our DFT code for the band gap and the permittivities, and pydefect 0.10.1 for the correction", "known_error": "This sort of defect wasn't checked systematically, but donors' levels deeper than 0.1 eV were 0.3 eV from measured ones on average, and anion vacancies' 0.5 eV."}, "notes": ["Charges from +2 to −2 were calculated, in a supercell of 78 atoms whose images lie 10.6 Å apart. There, at one mean-value k-point, away from Γ, VASP relaxed 16 defect structures with PBEsol, and then, with r²SCAN, the best at each charge that the defect held. A relaxation stops, often at its first step in the second functional, once it is predicted to gain under 4 meV more in the first or 8 meV in the second, and that gain is counted. One that runs out of steps may have up to 50 meV left. The size correction (after Kumagai and Oba) uses a static permittivity of 8.3 to 19.8 by axis.", "Each charge's spin was chosen at a k-point that splits degenerate levels, and in PBEsol unless another came close there, so a higher one may be the true one. Only its likeliest places were calculated, so a lower one may have been missed. Only the nearest neighbours are listed, so longer bonds may be left out.", "The remaining notes are on the crystal's structure and ground state.", "The gap in r²SCAN is typically 20 to 30% too narrow, by our tests."], "caution": "Some of these results are doubtful; see the notes after them.", "structure": {"cell": {"a": 5.391, "c": 19.821}, "sites": [["Sr", "3a", 0, 0, 0], ["Sr", "6c", 0, 0, 0.2066], ["P", "6c", 0, 0, 0.4067], ["O", "6c", 0, 0, 0.3294], ["O", "18h", 0.156, 0.844, 0.5668]], "relaxed_in": "r²SCAN", "starting_structure": "a measured one from the Crystallography Open Database"}, "values": {"host_band_gap_eV": 7.44, "stable_charges": [2, 1, 0, -2], "transition_levels": [{"charges": "+2/+1", "above_valence_band_eV": 0.42, "below_conduction_band_eV": 7.02}, {"charges": "+1/0", "above_valence_band_eV": 1.2, "below_conduction_band_eV": 6.24}, {"charges": "0/-2", "above_valence_band_eV": 3.42, "below_conduction_band_eV": 4.01}]}, "ground_state": {"method": "r²SCAN", "program": "our DFT code", "energy_above_hull_meV_per_atom": 0, "magnetic_order": "none"}, "notes_on_the_results": {"notes": ["VASP then ran HSE06 on five of the defect's structures and on the perfect cell, with the atoms held. Those are the states that were stable in r²SCAN or might become so, and the hybrid hasn't tested any other charge. The valence-band top is the perfect cell's highest level, moved by r²SCAN's step from its k-point to the true top, and the gap of 7.4 eV is HSE06's by our DFT code.", "As the Fermi level rises through the gap, the defect's charge goes from +2 to +1, then 0, then −2. (+2/+1) lies 0.42 eV above the valence-band top and 7.02 eV below the conduction-band bottom. (+1/0) lies 1.20 eV above the valence-band top and 6.24 eV below the conduction-band bottom. (0/−2) lies 3.42 eV above the valence-band top and 4.01 eV below the conduction-band bottom. It takes more than one electron at once (negative U), and there the charge −1 lies 0.20 eV higher.", "Counting from the valence-band top, the study from r²SCAN's energies, in the same gap, has (+2/+1) at 0.31 eV; (+1/0) at 1.32 eV; (0/−2) at 3.40 eV.", "At a charge of −2, it has 1 P at 1.69 Å and 1 Sr at 2.47 Å, and 2 O atoms have moved 0.7 to 0.8 Å away from it. At a charge of 0, it has 1 O at 1.50 Å. At a charge of +1, with one unpaired electron and 59% of the atoms' spin on one O, it has 1 O at 1.37 Å. At a charge of +2, it has 2 O at 1.42 to 1.55 Å.", "At a charge of +2, HSE06 leaves a force of 1.5 eV/Å, net of any in the perfect cell, on an atom, so that state might gain up to some tenths of an eV by relaxing.", "In the study in r²SCAN, the last hole at a charge of +2 is bound hardly more deeply, if at all, than one that traps itself in the perfect crystal, which gains 0.99 eV with its self-interaction avoided. So it may belong or pass to the host, and that charge may not be stable. HSE06 often makes so wide a gap too narrow, by a few tenths of an eV or, in the widest, by over 2 eV, so levels may lie further from one edge or both than is given, and one just inside the true gap may be missed."]}, "run_times": {"this_property": ["Our DFT code, r²SCAN single point (13 atoms, 108 k-points): 6 s on 4 vCPUs (AMD EPYC).", "Our DFT code, HSE06 single point with band energies (13 atoms, 36 k-points, bands at 3 k-points): 30 s on 16 vCPUs (AMD EPYC).", "Our DFT code, r²SCAN single point with band energies (13 atoms, 128 k-points, bands at 4 k-points): 10 s on 4 vCPUs (AMD EPYC).", "Our DFT code, r²SCAN DFPT Γ-point phonons, permittivity and Born charges with their ground state (13 atoms, 108 k-points, further k-points of its own for the field's response): 18 s on 16 vCPUs (AMD EPYC).", "pydefect, finite-size charge corrections, 19 runs: 2 to 3 s each on 4 vCPUs (AMD EPYC), summing to 47 s.", "Its runs, timed or not, include those on the perfect crystal, and the semilocal search for the defect's structures."]}}